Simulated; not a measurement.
{"formula": "DyCuSn", "space_group": "P6_3mc", "property": "optical response and colour of a metal", "method": {"name": "r²SCAN", "program": "our DFT code", "known_error": "In our tests on 21 metals, its reflectance near 633 nm missed the measured one by 4 percentage points in the median, but by 19 to 28 in copper, TiN and AuAl₂, and in an earlier test by 38 in VN."}, "notes": ["The spectrum is that of independent particles, without local fields or spin–orbit coupling. The free electrons' damping isn't calculated, but taken as 0.1 eV. The transitions between bands are smeared by 0.1 eV, and their lifetimes, which would smooth peaks and dips, are left out.", "A reflectance is a flat surface's at normal incidence, and the colour is that of its mirror reflection in daylight. They and ε are means over polarisations. The film is free-standing and has that mean ε, and the sunlight is AM1.5G. The sphere is far smaller than the wavelength, and a value for a range is a mean over photon energy.", "r²SCAN puts the filled d bands of Cu too high, so any transitions from them begin too low, in a true metal by some tenths of an eV. The 4f electrons of Dy are held in the core, so every transition from or to them is missing.", "The lowest plasmon is taken as the first energy at which ε₁ rises through zero with an ε₂ under 2, or under 5 if that zero is sharp. The strongest peak of energy loss can lie far higher. Over 8 eV ε₁ often grazes zero, so the plasmon can be many eV wide, and another zero could have counted. Its energy hasn't been tested against measurement.", "The remaining notes are on the crystal's structure and ground state.", "Dy is calculated as trivalent, with its 4f electrons held in the core, so their moment and levels are left out. Its PAW file is pslibrary's, regenerated with an added f projector that was set by agreement with VASP.", "The ground state's values with spin–orbit coupling are our DFT code's without it, plus the changes that VASP finds in r²SCAN, since our DFT code can't add it with our PAW files that hold 4f electrons in the core."], "values": {"unscreened_plasma_energy_of_free_electrons_eV": 2.01, "least_unscreened_plasma_energy_over_polarisations_eV": 1.34, "polarisation_of_plasmon_and_onset": "across c", "lowest_plasmon_eV": 13.98, "interband_onset_eV": null, "reflectance_percent": {"450 nm": 47, "550 nm": 56, "633 nm": 58, "650 nm": 57}, "permittivity_at_633_nm": {"ε1": 15, "ε2": 35}, "interband_ε2": {"0.5 eV": 1.3, "0.75 eV": 2.0, "1 eV": 20, "1.25 eV": 17, "1.5 eV": 16, "2 eV": 35, "3 eV": 12, "5 eV": 9.6}, "colour_CIELAB": {"L*": 80, "a*": -1, "b*": 8, "C*": 8}, "sunlight_absorbed_by_an_opaque_piece_percent": 50, "daylight_through_a_10_nm_film_percent": 17, "width_of_hyperbolic_range_eV": 0.08, "absorption_of_a_small_sphere_in_water_um2_per_um3": {"400 to 700 nm": 13, "700 to 1350 nm": 2.7}, "mean_interband_ε2_from_800_to_2500_nm": 12}, "structure": {"cell": {"a": 4.503, "c": 7.277}, "sites": [["Dy", "2a", 0, 0, 0], ["Cu", "2b", "1/3", "2/3", 0.1739], ["Sn", "2b", "1/3", "2/3", 0.7693]], "relaxed_in": "r²SCAN", "starting_structure": "a calculated one from the Materials Project"}, "ground_state": {"method": "r²SCAN", "program": "our DFT code", "energy_above_hull_meV_per_atom": 0, "magnetic_order_without_4f_moments": "none"}, "notes_on_the_results": {"notes": ["The free electrons' plasma energy is 2.01 eV (2.3 across c and 1.3 along c). The plasmon is given for light polarised across c, where the crystal conducts best. That polarisation's ε₁ first rises through zero at 0.45 eV, but with an ε₂ of 7.1 that is too damped to count as a plasmon. The lowest zero that is sharp, or has little loss, is the plasmon at 13.98 eV.", "Up to 8 eV, the mean ε₂ of the transitions between bands has local peaks of 35 at 2.0 eV and 16 at 4.2 eV. For light polarised across c, the ε₂ of the transitions between bands is already over 1 at 0.3 eV, the lowest energy that is looked at, so no onset is given. A clear window, in which it stays under 1 just above the plasmon, is looked for only where the plasmon lies under 5 eV.", "At 633 nm, depending on the polarisation, it reflects 55% across c and 64% along c, a contrast of 9 points.", "The absorption of a small sphere of it in water has no strong, clear peak between 0.5 and 5 eV, but rises to 56 μm² per μm³ by 5 eV. The sphere's plasmon needs ε₁ near −3.5 and a small ε₂.", "From 0.3 eV, the lowest energy that is looked at, to 0.38 eV the crystal is hyperbolic: ε₁ is negative for one polarisation and positive for another, and in both larger in size than ε₂. The loss matters least at 0.32 eV, where ε is −26 + 17i across c and 9.1 + 5.4i along c. Its upper end is set by the negative ε₁, and just beyond it ε is −8.9 + 9.8i across c."]}, "run_times": {"this_property": ["Our DFT code, r²SCAN single point with independent-particle optics (6 atoms, 600 k-points, 47 empty bands): 23 min on 4 vCPUs (AMD EPYC)."]}}